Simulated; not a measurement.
{"formula": "CuHg2BS4", "space_group": "I-4", "property": "point defect", "of": {"defect": "interstitial H"}, "method": {"name": "HSE06 supercell at one k-point, with the atoms held where r²SCAN left them after a search in PBEsol, and corrected for its size", "program": "VASP 6.6.1, with our DFT code for the band gap and the permittivities, and pydefect 0.10.1 for the correction", "known_error": "Hydrogen's levels were 0.09 eV from measured ones on average in eight semiconductors."}, "notes": ["VASP then ran HSE06 on three of the defect's structures and on the perfect cell, with the atoms held. Those are the states that were stable in r²SCAN or might become so, and the hybrid hasn't tested any other charge. The valence-band top is the perfect cell's highest level, moved by r²SCAN's step from its k-point to the true top, and the gap of 1.3 eV is HSE06's by our DFT code. These values leave out spin–orbit coupling, which hardly changes the ground state's gap.", "Only its likeliest places were calculated, so a lower one may have been missed. Only the nearest neighbours are listed, so longer bonds may be left out.", "A shallow level's depth isn't the hybrid's own, since the model takes its mass and permittivity from the study in r²SCAN.", "The remaining notes are on the crystal's structure and ground state.", "r²SCAN puts Cu's and Ag's filled d levels too high, so such a compound's gap is typically 0.6 to 1.1 eV too narrow, and can close."], "caution": "Some of these results are doubtful; see the notes after them.", "structure": {"cell": {"a": 5.493, "c": 10.195}, "sites": [["Cu", "2a", 0, 0, 0], ["Hg", "2b", 0, 0, 0.5], ["Hg", "2c", 0, 0.5, 0.25], ["B", "2d", 0, 0.5, 0.75], ["S", "8g", 0.1786, 0.2794, 0.8638]], "relaxed_in": "r²SCAN", "starting_structure": "a calculated one from the Alexandria database"}, "values": {"host_band_gap_eV": 1.25, "stable_charges": [1, 0], "transition_levels": [{"charges": "+1/0", "above_valence_band_eV": 1.25, "below_conduction_band_eV": 0.0, "kind": "shallow donor"}]}, "ground_state": {"method": "r²SCAN", "program": "our DFT code", "energy_above_hull_meV_per_atom": 34, "magnetic_order": "none"}, "notes_on_the_results": {"notes": ["Charges from +1 to −1 were calculated, in a supercell of 48 atoms whose images lie 10.1 Å apart. There, at one mean-value k-point, away from Γ, VASP relaxed eleven defect structures with PBEsol, and then, with r²SCAN, the best at each charge that the defect held. A relaxation stops, often at its first step in the second functional, once it is predicted to gain under 4 meV more in the first or 8 meV in the second, and that gain is counted. One that runs out of steps may have up to 50 meV left. The size correction (after Kumagai and Oba) uses a static permittivity of 17.2 to 19.8 by axis, from our DFT code's perturbation theory with r²SCAN. That functional gives this crystal a direct gap of only 0.44 eV, so the permittivity is a rough one, from a coarse k-mesh that avoids the points of high symmetry.", "As the Fermi level rises through the gap, the defect's charge goes from +1 to 0. (+1/0) is shallow: no deeper state of its electron was found, and a hydrogen-like model with a calculated band mass of 0.14 free-electron masses binds it by under 0.01 eV. No negative state was found to be stable in the gap (though the crossing (+1/−1) lies only 0.15 eV inside the conduction band).", "Counting from the valence-band top, the study from r²SCAN's energies, in the same gap, has (+1/0) shallow, under 0.01 eV from the conduction-band bottom by a hydrogen-like model.", "At a charge of +1, it has 1 S at 1.36 Å, and one Cu atom has moved 0.7 Å away from it.", "In HSE06 some of the charge is in a band at a charge of 0, so that state is left out.", "These further numbers aren't settled. A state at a charge of 0 isn't counted, since some of the charge is in a band. If it is counted, then by HSE06's own states, at +1, 0 and −1, (+1/0) lies 0.34 eV inside the conduction band. The energy of so spread an electron depends on the cell. At its one k-point, the perfect crystal's lowest empty level lies 0.59 eV above the conduction-band bottom, and the electron gains up to 0.14 eV by exchange with itself."]}, "run_times": {"this_property": ["Our DFT code, HSE06 single point with band energies (8 atoms, 5×5×5 k-mesh, bands at 2 k-points): 1.9 min on 16 vCPUs (Intel Xeon).", "Our DFT code, r²SCAN single point with band energies (8 atoms, 128 k-points, bands at 4 k-points): 4 s on 4 vCPUs (AMD EPYC 9R45).", "Our DFT code, r²SCAN DFPT permittivity and Born charges with their ground state (8 atoms, 4×4×4 k-mesh): 3.5 min on 4 vCPUs (AMD EPYC 9R14).", "Our DFT code, r²SCAN DFPT Γ-point phonons with their ground state (8 atoms, 4×4×4 k-mesh): 15 min on 4 vCPUs (AMD EPYC 9R45).", "pydefect, finite-size charge corrections, 13 runs: 2 s each on 4 vCPUs (Intel Xeon), summing to 26 s.", "Its runs, timed or not, include those on the perfect crystal, and the semilocal search for the defect's structures."]}}